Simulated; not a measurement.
{"formula": "NaIr2P2", "space_group": "I4/mmm", "property": "relaxed structure and formation energy", "method": {"name": "r²SCAN", "program": "our DFT code", "known_error": "On compounds other than oxides and halides in our tests, it missed measured formation enthalpies by 0.06 eV per atom and volumes by 1.6% on average. Its competing phases and elements may have used any of our builds. Put on one zero, their energies agreed within 0.13 meV per atom in nine of ten, but about one magnetic run in fifty ended in another state."}, "notes": ["A learned potential took the relaxation's first steps, and DFT finished it. No distortion of lower symmetry was looked for, except any that an order of spins or orbitals brings, so the crystal may be unstable against one.", "The values with spin–orbit coupling rest on a further run, with no atom moved. All the others leave it out. In our tests on six compounds, our DFT code and VASP differed by 0.01 eV per atom on average in the coupling's effect on the formation energy.", "The hull is built from a list of measured and predicted phases of these elements, in the same method. Most of those were relaxed by a learned potential and then loosely by DFT, which in a few left the potential's cell as it was.", "In our tests the cohesive energies of 22 transition metals missed by 0.4 eV per atom on average, and a compound carries its elements' errors in proportion.", "The states at the Fermi level are averaged over about 0.1 eV.", "The formation energy is relative to bcc Na, fcc Ir and black P (measured enthalpies usually start from red P or else from white P, which lies higher).", "Our list of phases has no other structure of this formula, so none was compared."], "values": {"formation_energy_eV_per_atom": -0.632, "energy_above_hull_meV_per_atom": 35, "cohesive_energy_eV_per_atom": 5.05, "band_gap_eV": 0.0, "states_at_fermi_level_per_eV_per_atom": 0.22, "unenhanced_sommerfeld_coefficient_mJ_per_K2_per_mol_of_atoms": 0.51, "density_g_per_cm3": 8.53, "volume_Å3_per_atom": 18.27, "magnetic_order": "none", "formation_energy_with_spin_orbit_eV_per_atom": -0.607, "band_gap_with_spin_orbit_eV": 0.0, "states_at_fermi_level_with_spin_orbit_per_eV_per_atom": 0.22, "dimensions_of_bonding": 3, "is_polar": false, "nearest_neighbours_Å": {"Ir–P": 2.34, "Na–P": 3.25}, "neighbours": {"Na": "8 P at 3.25 Å [NaP₈ cube]", "Ir": "4 P at 2.34 Å and 4 Ir at 2.77 Å [IrP₄ tetrahedron, angles 107 to 114°]", "P": "4 Ir at 2.34 Å and 4 Na at 3.25 Å"}, "shortest_distances_of_other_pairs_Å": {"Na–Ir": 3.56, "Na–Na": 3.92}, "lowest_mixture_of_other_formulas": [{"formula": "Na4Ir8P7", "space_group": "P2_1/m", "share_of_atoms": 0.844, "formation_energy_eV_per_atom": -0.646, "structure_is_by_analogy": true}, {"formula": "IrP2", "space_group": "P2_1/c", "share_of_atoms": 0.1, "formation_energy_eV_per_atom": -0.829, "structure_is_from": "the Materials Project"}, {"formula": "Na2IrP2", "space_group": "P4/mbm", "share_of_atoms": 0.056, "formation_energy_eV_per_atom": -0.702, "structure_is_from": "Alexandria"}], "energy_above_that_mixture_meV_per_atom": 35}, "structure": {"cell": {"a": 3.923, "c": 11.875}, "sites": [["Na", "2a", 0, 0, 0], ["Ir", "4d", 0, 0.5, 0.25], ["P", "4e", 0, 0, 0.358]], "relaxed_in": "r²SCAN", "before_relaxation": {"source": "a calculated one, made by putting other elements into a structure from the Materials Project or the Crystallography Open Database and relaxing it with the learned potential PET-OMat", "space_group": "I4/mmm", "cell": {"a": 3.949, "c": 12.079}, "sites": [["Na", "2a", 0, 0, 0], ["Ir", "4d", 0, 0.5, 0.25], ["P", "4e", 0, 0, 0.3573]]}}, "notes_on_the_results": {"notes": ["Through its 8 P, Na shares faces with 4 Na, edges with 4 Na and 8 Ir, and corners with 16 Ir. Through its 4 P, Ir shares edges with 4 Na and 4 Ir, and corners with 8 Na and 4 Ir (Ir–P–Ir 114°).", "The relaxed crystal is itself among the listed phases, one built by analogy with a form of KIr₂P₂.", "No lower state came from starting with parallel spins."]}, "run_times": {"relaxation_and_ground_state": ["The learned potential PET-MAD, first guess at the structure, which DFT may not use (5 atoms): 8 s on 4 vCPUs (AMD EPYC).", "Our DFT code, r²SCAN single point, 4 runs (5 atoms): from 5 s (400 k-points, light settings) to 12 s (400 k-points, spin-polarised, light settings) on 4 vCPUs, summing to 34 s.", "Our DFT code, r²SCAN relaxation, 2 runs (5 atoms, 6 steps): 14 s (400 k-points) and 14 s (972 k-points) on 4 vCPUs.", "Our DFT code, r²SCAN single point with band energies (5 atoms, 512 k-points, bands at 210 k-points): 16 s on 4 vCPUs (Intel Xeon).", "Our DFT code, r²SCAN single point with density of states (5 atoms, 243 k-points, 1,944-point k-mesh for the density of states): 10 s on 4 vCPUs (Intel Xeon).", "Our DFT code, r²SCAN+SOC single point with density of states (5 atoms, 243 k-points, 1,944-point k-mesh for the density of states): 7 s on 16 vCPUs (AMD EPYC).", "Together these used 8.3 vCPU-minutes."]}}